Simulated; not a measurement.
{"formula": "Tl3VCl7", "space_group": "Cm", "property": "magnetic ground state among collinear orders", "method": {"name": "r²SCAN+U+rVV10 (U = 1 eV on V)", "program": "dft", "known_error": "On oxides and halides with a U in our tests, it told rightly whether a magnet has a net moment or is an antiferromagnet in 158 of 184, missed measured ordered moments by 0.3 μB on average, and gave an order to 10 of 11 that really have none. Its competing phases and elements may have used any of our builds. Put on one zero, their energies agreed within 0.13 meV per atom in nine of ten, but about one magnetic run in fifty ended in another state."}, "notes": ["The moments are spins alone, and a site's is that within a sphere whose radius is about 0.4 of its atom's shortest bond.", "A label such as Cl1 counts that element's sites, in the structure's order.", "The values with spin–orbit coupling rest on a further run, with no atom moved and the spins started along c. All the others leave it out.", "In our tests on five chlorides and bromides, the gap in r²SCAN with a U was up to 1.5 eV too narrow.", "A U can give moments to a compound with one d electron that really has none, as it does the metal SrVO₃, and VO₂, whose ions really pair."], "caution": "Some of these results are doubtful; see the notes after them.", "values": {"magnetic_order": "ferromagnetic", "kind_of_order_is_decided_in_this_method": true, "net_moment_μB_per_formula_unit": 1.0, "magnetisation_T": 0.038, "site_moments_μB": {"V": 1.08, "Cl1": -0.05, "Cl2": -0.03}, "with_spin_orbit": {"sizes_of_spin_moments_μB": {"V": 1.08}, "net_spin_moment_μB_per_formula_unit": 1.0}, "without_it_on_the_same_k_points": {"sizes_of_spin_moments_μB": {"V": 1.08}, "net_spin_moment_μB_per_formula_unit": 1.0}, "list_of_orders": [{"order": "spins opposed in all of the V–V pairs at 6.79 Å and all at 7.17 Å", "energy_meV_per_magnetic_atom": -0.1}, {"order": "spins opposed in none of the V–V pairs at 6.79 Å and all at 7.17 Å", "energy_meV_per_magnetic_atom": -0.1}, {"order": "parallel spins", "energy_meV_per_magnetic_atom": 0}, {"order": "spins opposed in half of the V–V pairs at 6.79 Å and all at 7.17 Å", "energy_meV_per_magnetic_atom": 0.3}]}, "structure": {"cell": {"a": 9.411, "b": 9.798, "c": 7.163, "beta": 112.07}, "sites": [["Tl", "2a", 0, 0, 0], ["Tl", "4b", 0.0323, 0.2546, 0.4339], ["V", "2a", 0.5214, 0, -0.0753], ["Cl", "2a", 0.381, 0, 0.1234], ["Cl", "2a", 0.6612, 0, 0.7149], ["Cl", "2a", 0.9927, 0, 0.6093], ["Cl", "4b", 0.1877, 0.3306, 0.1173], ["Cl", "4b", 0.3682, 0.1728, 0.7252]], "relaxed_in": "r²SCAN+U+rVV10 (U = 1 eV on V)", "starting_structure": "a calculated one from the Alexandria database"}, "ground_state": {"method": "r²SCAN+U+rVV10", "program": "dft", "energy_above_hull_meV_per_atom": 83}, "notes_on_the_results": {"notes": ["By their coarse meshes of k-points, the list's energies can be several meV off.", "The crystal's relaxation moved far from the starting structure.", "This is the lowest state found from 11 collinear starts. The list's distances and energies, per V, are from rougher runs with fewer k-points, on the structure relaxed from parallel spins. With the two compared states relaxed and with the full k-points, the best other state lies 1.6 meV per V higher. The list leaves out further states, from +0.9 up.", "The electrons with a U may settle in several states, and this is the lowest that a search found in this cell."]}}